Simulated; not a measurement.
{"material": "amorphous SiO₂/largely crystalline HfO₂ with an oxide layer of C, at 10.9×10¹⁴ cations/cm²", "family": "thinner and thicker dipole layers between amorphous silica and largely crystalline hafnia", "design": {"dopant": "C", "codopant": null, "share": 50, "cations": 12}, "added_cations_1e14_per_cm2": {"C": 10.88}, "method": "Learned potentials made this structure. NEP89 quenched the two films, and PET-MAD relaxed them, and then, with every mass set to 25 u, melted the middle of the stack at 5000 K, held it at 3200 K for 4.5 ps, cooled it to 1400 K in 9 ps and then to 100 K, and relaxed it. r²SCAN at 500 eV (PAW, Γ point, dipole correction) then relaxed it for up to 12 steps, towards 0.12 eV/Å. Atoms tagged 0 stayed where the potentials put them, and those tagged 2 moved as one body. The undoped stacks' and crystalline oxides' values were calculated beforehand in the DFT code, with the same PAW files. A threshold shift is the vacuum step of a blank, which is the same stack with a layer of HfO₂, less this stack's. In trials with C alone, at eight cations a cell, no chain of bonds joined the silica to the hafnia in 12 of 16 cells. The shift of such a cell is that of two separate faces with the oxide between them, and not of a bonded gate stack. About half of the carbon was free CO₂. The blank's layer has as many cations as this one. What HSE06 adds to the blank is taken from a blank with eight. No cell was tested for whether bonds still join the silica to the hafnia.", "check_against_measurements": "At this dose the method failed its check. With La, Al and Y, mean shifts from the blank were 0.37 V off, where predicting no shift gives 0.29, though the three came out in the measured order. From the stack with no layer, which wasn't the check's zero, they were 0.20 V off. The measured values were interpolated or scaled from other doses, and the other elements and quantities are unchecked at this one. No measured shift was compared for C.", "limits": "There is no silicon channel, gate metal or fixed charge, and the layer was put at the interface by hand. The potentials have no explicit long-range electrostatics. PET-MAD's energies favour large dipoles more than r²SCAN's do, so it probably exaggerates differences between layers. The slab's free faces can set its gap. The melt's height is fixed by an assumed volume for each oxide, which the added thickness mostly repeats.", "note": "This is one small glass. Its step scatters from glass to glass by 0.6 to 1.2 V, depending on the layer, so only the mean of many is a prediction. A state's shares are as the DFT code divides it among the atoms, and another division would give other shares.", "zero_of_the_shifts": "The blank only adds HfO₂ to HfO₂, which should shift nothing, yet its vacuum step lies 0.41 ± 0.05 V from that of the stack with no layer, for an unknown cause. So the zero of these shifts is unsure by about that much, and those from the blank were mostly more negative than the measured ones.", "r2SCAN": {"vacuum_step_hafnia_less_silica_eV": 0.157, "slab_gap_eV": 3.743, "highest_filled_state_shares": {"O": 0.95, "Si": 0.0, "Hf": 0.05, "C": 0.0}, "lowest_empty_state_shares": {"O": 0.67, "Si": 0.26, "Hf": 0.0, "C": 0.07}, "threshold_shift_V": -1.949, "largest_force_left_eV_per_angstrom": 2.688, "dopants": {"C": {"effective_coordination_number": 1.92, "oxygen_bond_angstrom": 1.162, "share_of_its_oxygens_on_Si": 0.0, "share_of_its_oxygens_on_Hf": 0.09}}, "Si_O_Si_bridges": 48, "oxygens_on_one_Si": 0, "O_O_bonds": 1}, "structure_from_the_learned_potentials": {"cell_angstrom": [10.5, 10.5, 32.0], "elements": "O O O O O O Si Si Si O O O Si O Si Si Si Si O O O O O Si O O O Si O O Si O O O Si O O O Si O O Si O O O O O Si Si O Si O O O O O Si O O Si O Si O Si Si Si O O Si O O O O Hf Hf O Hf Hf O O Hf O O O Hf O O O O O O O Hf O Hf O O O O O Hf Hf O O O Hf Hf Hf O Hf O Hf O O O Hf O Hf O O O O O Hf O O O O O Hf O O Hf O Hf O O O Hf O O Hf Hf O O O C O C O O O O O O O C C C O O O C O O O O O C C O O O C C O O C C O", "tags": "110011000000110100011000011101011011011011000001000010111000010101010111122221121222212121222121212221222112111121121212212111122212111111112212111111111111111111111111111111111111", "positions_angstrom": [[0.79, 5.331, 12.056], [2.951, 5.476, 10.485], [2.245, 6.961, 5.843], [9.739, 0.756, 5.057], [1.122, 1.093, 11.078], [7.357, 10.151, 9.83], [4.377, 3.445, 6.625], [8.325, 4.834, 6.405], [2.793, 5.748, 6.772], [3.972, 4.904, 5.992], [1.731, 2.239, 8.695], [9.006, 8.667, 5.384], [5.004, 0.143, 11.99], [4.066, 9.408, 12.5], [6.05, 4.673, 8.633], [7.85, 0.272, 11.27], [5.438, 9.182, 6.461], [8.047, 7.608, 6.182], [8.058, 1.578, 6.827], [3.126, 2.762, 10.777], [3.597, 7.938, 10.363], [2.16, 9.079, 7.594], [0.265, 2.458, 6.633], [9.608, 6.411, 8.416], [4.755, 3.789, 8.185], [7.113, 3.933, 9.595], [2.819, 6.957, 12.648], [0.447, 10.126, 11.127], [3.973, 8.956, 5.786], [8.635, 4.285, 11.691], [6.451, 1.424, 6.705], [7.831, 1.894, 11.162], [3.376, 4.286, 12.747], [10.213, 9.863, 7.264], [10.103, 4.761, 11.052], [0.387, 3.489, 10.426], [1.187, 9.284, 5.186], [5.42, 5.973, 9.437], [4.201, 3.066, 11.971], [9.506, 5.06, 7.518], [9.678, 5.912, 9.963], [2.441, 5.475, 12.043], [5.422, 9.258, 8.104], [1.712, 4.614, 7.243], [3.032, 2.526, 6.511], [6.487, 8.022, 6.055], [5.645, 2.652, 5.993], [3.859, 6.499, 9.602], [9.346, 2.083, 5.967], [3.34, 6.514, 8.084], [2.411, 8.58, 6.058], [6.914, 4.845, 7.252], [6.606, 10.407, 12.305], [8.411, 7.38, 7.79], [0.405, 9.513, 9.66], [9.372, 10.243, 11.636], [1.61, 2.42, 10.281], [0.404, 7.352, 8.187], [8.251, 6.157, 5.468], [1.647, 2.975, 7.266], [6.047, 0.08, 5.901], [2.976, 8.379, 11.839], [5.942, 1.275, 8.238], [7.323, 3.425, 11.112], [10.173, 9.781, 5.643], [5.893, 10.427, 9.141], [8.738, 3.546, 5.483], [4.857, 0.195, 10.361], [0.667, 8.96, 8.208], [5.777, 3.572, 11.734], [1.505, 9.133, 11.904], [4.449, 1.562, 12.633], [3.928, 3.986, 21.326], [2.05, 4.46, 25.411], [9.047, 4.454, 25.417], [0.298, 0.318, 25.119], [0.304, 7.043, 26.512], [7.286, 8.015, 22.778], [5.529, 9.46, 23.235], [7.302, 5.569, 25.132], [9.062, 0.177, 21.665], [7.302, 0.32, 25.126], [5.553, 5.9, 26.943], [0.283, 3.04, 24.928], [3.8, 1.79, 26.512], [9.028, 6.902, 23.056], [2.048, 0.65, 26.929], [1.316, 5.197, 14.79], [5.547, 3.088, 26.897], [2.084, 9.441, 23.265], [2.059, 8.343, 26.875], [3.818, 8.292, 24.924], [0.295, 1.792, 26.511], [2.059, 6.894, 22.992], [3.808, 7.046, 26.512], [9.024, 4.199, 23.269], [9.054, 8.341, 26.889], [0.275, 6.572, 21.275], [2.054, 5.904, 26.935], [2.042, 3.09, 26.878], [5.554, 9.705, 25.408], [0.291, 7.986, 22.784], [9.05, 0.645, 26.937], [3.803, 0.32, 25.117], [5.558, 8.342, 26.887], [7.33, 2.795, 22.798], [5.687, 0.21, 21.619], [5.553, 4.454, 25.42], [6.93, 5.391, 18.01], [3.814, 2.685, 22.815], [2.047, 4.199, 23.215], [5.56, 5.393, 21.72], [5.545, 0.645, 26.935], [9.064, 1.649, 23.088], [7.259, 6.587, 21.254], [7.298, 1.792, 26.519], [5.596, 1.67, 23.049], [9.049, 9.704, 25.41], [3.785, 1.052, 21.377], [9.057, 5.898, 26.941], [3.808, 3.041, 24.931], [0.257, 9.378, 21.323], [3.806, 5.567, 25.127], [1.922, 0.188, 21.684], [1.424, 1.96, 14.199], [5.59, 4.181, 23.315], [3.828, 6.446, 21.281], [9.041, 3.088, 26.895], [7.296, 3.038, 24.934], [2.052, 9.709, 25.404], [9.049, 9.43, 23.277], [0.3, 5.566, 25.126], [3.804, 8.003, 22.691], [2.014, 1.677, 23.082], [0.28, 2.798, 22.795], [8.947, 5.446, 19.147], [0.284, 1.364, 21.251], [5.535, 6.908, 23.091], [2.026, 5.401, 21.566], [0.214, 4.13, 21.311], [0.298, 8.291, 24.926], [7.306, 7.045, 26.519], [9.033, 5.438, 21.631], [7.308, 8.29, 24.929], [2.128, 8.238, 17.961], [7.785, 5.22, 14.539], [7.932, 5.413, 18.572], [9.51, 9.711, 16.321], [1.693, 0.921, 14.639], [3.908, 2.188, 15.83], [3.049, 9.009, 20.865], [6.11, 1.524, 15.539], [7.289, 4.137, 21.297], [7.358, 9.398, 21.311], [1.932, 10.378, 15.086], [5.68, 0.492, 19.172], [5.112, 10.421, 18.327], [7.965, 6.129, 13.838], [2.256, 3.427, 19.469], [8.127, 2.593, 18.577], [4.56, 5.279, 15.673], [7.365, 1.38, 21.265], [2.08, 7.267, 18.579], [10.209, 7.537, 15.922], [4.573, 9.885, 17.468], [2.522, 2.436, 19.007], [8.822, 1.48, 14.183], [8.997, 0.53, 19.169], [1.455, 4.729, 15.838], [5.008, 1.863, 15.667], [1.58, 4.282, 16.901], [4.512, 9.003, 20.885], [8.13, 7.045, 13.15], [8.561, 1.571, 18.869], [9.211, 1.874, 15.198], [2.019, 6.263, 19.161], [9.616, 2.258, 16.217], [5.096, 6.283, 15.456], [9.869, 8.629, 16.11], [5.633, 7.29, 15.251]]}, "structure_after_r2SCAN": {"cell_angstrom": [10.5, 10.5, 32.0], "elements": "O O O O O O Si Si Si O O O Si O Si Si Si Si O O O O O Si O O O Si O O Si O O O Si O O O Si O O Si O O O O O Si Si O Si O O O O O Si O O Si O Si O Si Si Si O O Si O O O O Hf Hf O Hf Hf O O Hf O O O Hf O O O O O O O Hf O Hf O O O O O Hf Hf O O O Hf Hf Hf O Hf O Hf O O O Hf O Hf O O O O O Hf O O O O O Hf O O Hf O Hf O O O Hf O O Hf Hf O O O C O C O O O O O O O C C C O O O C O O O O O C C O O O C C O O C C O", "tags": "110011000000110100011000011101011011011011000001000010111000010101010111122221121222212121222121212221222112111121121212212111122212111111112212111111111111111111111111111111111111", "positions_angstrom": [[0.795, 5.314, 12.065], [2.953, 5.472, 10.486], [2.245, 6.961, 5.843], [9.739, 0.756, 5.057], [1.111, 1.092, 11.072], [7.352, 10.149, 9.828], [4.377, 3.445, 6.625], [8.325, 4.834, 6.405], [2.793, 5.748, 6.772], [3.972, 4.904, 5.992], [1.731, 2.239, 8.695], [9.006, 8.667, 5.384], [5.006, 0.142, 11.991], [4.077, 9.397, 12.492], [6.05, 4.673, 8.633], [7.846, 0.278, 11.264], [5.438, 9.182, 6.461], [8.047, 7.608, 6.182], [8.058, 1.578, 6.827], [3.111, 2.756, 10.792], [3.598, 7.932, 10.361], [2.16, 9.079, 7.594], [0.265, 2.458, 6.633], [9.608, 6.411, 8.416], [4.755, 3.789, 8.185], [7.112, 3.942, 9.602], [2.811, 6.958, 12.641], [0.441, 10.125, 11.127], [3.973, 8.956, 5.786], [8.634, 4.292, 11.7], [6.451, 1.424, 6.705], [7.824, 1.898, 11.152], [3.37, 4.282, 12.752], [10.213, 9.863, 7.264], [10.1, 4.757, 11.056], [0.38, 3.486, 10.424], [1.187, 9.284, 5.186], [5.42, 5.969, 9.44], [4.198, 3.058, 11.978], [9.506, 5.06, 7.518], [9.678, 5.907, 9.963], [2.445, 5.474, 12.046], [5.422, 9.258, 8.104], [1.712, 4.614, 7.243], [3.032, 2.526, 6.511], [6.487, 8.022, 6.055], [5.645, 2.652, 5.993], [3.859, 6.495, 9.601], [9.346, 2.083, 5.967], [3.34, 6.514, 8.084], [2.411, 8.58, 6.058], [6.914, 4.845, 7.252], [6.61, 10.413, 12.307], [8.411, 7.38, 7.79], [0.399, 9.512, 9.658], [9.366, 10.251, 11.632], [1.603, 2.416, 10.282], [0.404, 7.352, 8.187], [8.251, 6.157, 5.468], [1.647, 2.975, 7.266], [6.047, 0.08, 5.901], [2.977, 8.377, 11.834], [5.942, 1.275, 8.238], [7.321, 3.432, 11.12], [10.173, 9.781, 5.643], [5.89, 10.429, 9.138], [8.738, 3.546, 5.483], [4.862, 0.198, 10.364], [0.667, 8.96, 8.208], [5.77, 3.564, 11.733], [1.514, 9.139, 11.89], [4.448, 1.556, 12.634], [4.074, 3.569, 21.977], [2.276, 4.014, 26.063], [9.273, 4.008, 26.069], [0.524, -0.128, 25.772], [0.529, 6.597, 27.165], [7.515, 7.58, 23.433], [5.748, 9.024, 23.881], [7.527, 5.123, 25.785], [9.286, -0.255, 22.314], [7.527, -0.126, 25.778], [5.778, 5.454, 27.596], [0.508, 2.594, 25.581], [4.025, 1.344, 27.164], [9.264, 6.463, 23.708], [2.274, 0.204, 27.582], [1.316, 5.457, 14.997], [5.773, 2.642, 27.549], [2.319, 9.021, 23.906], [2.284, 7.897, 27.528], [4.043, 7.846, 25.576], [0.52, 1.346, 27.164], [2.292, 6.487, 23.691], [4.034, 6.599, 27.164], [9.26, 3.754, 23.906], [9.28, 7.895, 27.542], [0.525, 6.143, 21.925], [2.28, 5.458, 27.588], [2.268, 2.644, 27.531], [5.78, 9.259, 26.06], [0.524, 7.568, 23.44], [9.276, 0.199, 27.589], [4.029, -0.126, 25.77], [5.784, 7.896, 27.539], [7.55, 2.363, 23.441], [5.911, -0.219, 22.279], [5.779, 4.008, 26.072], [6.824, 4.882, 19.09], [4.036, 2.254, 23.464], [2.267, 3.752, 23.898], [5.765, 4.971, 22.35], [5.771, 0.199, 27.587], [9.279, 1.207, 23.732], [7.499, 6.158, 21.911], [7.523, 1.345, 27.171], [5.821, 1.232, 23.697], [9.275, 9.258, 26.062], [4.017, 0.644, 22.003], [9.282, 5.452, 27.593], [4.033, 2.595, 25.583], [0.489, 8.951, 21.968], [4.031, 5.121, 25.78], [2.154, -0.22, 22.327], [1.46, 1.852, 14.311], [5.798, 3.743, 23.936], [4.021, 6.036, 21.917], [9.267, 2.642, 27.547], [7.521, 2.592, 25.586], [2.278, 9.263, 26.056], [9.277, 8.986, 23.919], [0.526, 5.12, 25.779], [4.022, 7.593, 23.341], [2.242, 1.239, 23.73], [0.503, 2.352, 23.449], [9.035, 4.914, 19.799], [0.504, 0.94, 21.892], [5.752, 6.474, 23.717], [2.261, 4.997, 22.311], [0.485, 3.692, 21.962], [0.523, 7.845, 25.579], [7.532, 6.599, 27.171], [9.276, 5.01, 22.301], [7.533, 7.844, 25.581], [1.56, 9.195, 18.922], [8.628, 5.484, 14.876], [7.91, 4.892, 19.473], [9.887, 10.339, 16.509], [1.888, 0.844, 14.701], [4.039, 2.224, 16.147], [3.273, 8.616, 21.508], [6.229, 1.467, 16.516], [7.517, 3.707, 21.942], [7.58, 8.96, 21.967], [2.312, 10.332, 15.083], [5.937, -0.166, 19.728], [5.353, 9.554, 19.068], [8.935, 6.373, 14.196], [2.334, 3.797, 20.033], [8.308, 1.899, 18.93], [4.69, 5.767, 16.035], [7.582, 0.954, 21.884], [1.785, 8.048, 19.168], [10.127, 8.033, 16.598], [4.802, 8.816, 18.359], [2.379, 2.91, 19.346], [8.583, 2.164, 14.274], [9.217, -0.046, 19.815], [1.58, 4.932, 16.004], [5.136, 1.845, 16.339], [1.841, 4.415, 17.011], [4.745, 8.587, 21.519], [9.225, 7.261, 13.509], [8.748, 0.943, 19.402], [9.109, 2.58, 15.223], [1.981, 6.903, 19.358], [9.643, 2.984, 16.172], [5.43, 6.636, 15.818], [10.015, 9.186, 16.557], [6.179, 7.5, 15.6]]}, "run_times": ["melt and quench of 2 cells with the learned potential PET-MAD, 64 runs (180 atoms): 2,877 to 6,051 s each on 4 vCPUs (AMD EPYC, Intel Xeon).", "r²SCAN relaxation, 117 runs (180 atoms): 285 to 1,718 s each on 16 vCPUs (AMD EPYC, Intel Xeon).", "HSE06 single point, 3 runs (180 atoms): 545 to 676 s each on 16 vCPUs (AMD EPYC).", "r²SCAN relaxation, 4 runs (180 atoms): 902 to 1,943 s each on 16 vCPUs (AMD EPYC, Intel Xeon)."]}